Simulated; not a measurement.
{"title": "H* + H* → H₂(g), at neighbouring atoms of two dimers in one row (Si–H and Si–H) on H-covered Si₀.₅Ge₀.₅(001)-2×1, strained to the lattice of Si (−2.0%)", "sort": "recombinative desorption", "process": "epitaxy on Si₀.₅Ge₀.₅ from the vapour, or its doping, pretreatment or contamination", "equation": "H* + H* → H₂(g)", "surface": "H-covered Si₀.₅Ge₀.₅(001)-2×1, strained to the lattice of Si (−2.0%): rows of dimers, eight to a cell. Each dangling bond bears H. The site is neighbouring atoms of two dimers in one row (Si and Si), which each bear H. In the equation, * marks a group on the surface.", "series": [{"series": "recombinative desorption, as the crystal changes (reaction: H* + H* → H₂(g); face: (001)-2×1; cover of the other sites: H; strain: that of growth on Si; at neighbouring atoms of two dimers in one row (Si–H and Si–H))", "what_changes": "the crystal", "here": "Si₀.₅Ge₀.₅"}, {"series": "recombinative desorption, as the site changes (reaction: H* + H* → H₂(g); crystal: Si₀.₅Ge₀.₅; face: (001)-2×1; cover of the other sites: H; strain: that of growth on Si)", "what_changes": "the site", "here": "at neighbouring atoms of two dimers in one row (Si–H and Si–H)"}, {"series": "recombinative desorption, as the cover of the other sites changes (reaction: H* + H* → H₂(g); crystal: Si₀.₅Ge₀.₅; face: (001)-2×1; strain: that of growth on Si; at neighbouring atoms of two dimers in one row (Si–H and Si–H))", "what_changes": "the cover of the other sites", "here": "H"}, {"series": "recombinative desorption, as the reaction changes (crystal: Si₀.₅Ge₀.₅; face: (001)-2×1; cover of the other sites: H; site: neighbouring atoms of two dimers in one row; strain: that of growth on Si)", "what_changes": "the reaction", "here": "H* + H* → H₂(g), at neighbouring atoms of two dimers in one row (Si–H and Si–H)"}, {"series": "recombinative desorption, as the site's atoms change (reaction: H* + H* → H₂(g); crystal: Si₀.₅Ge₀.₅; face: (001)-2×1; cover of the other sites: H; site: neighbouring atoms of two dimers in one row; strain: that of growth on Si)", "what_changes": "the site's atoms", "here": "at neighbouring atoms of two dimers in one row (Si–H and Si–H)"}, {"series": "recombinative desorption, as the strain changes (reaction: H* + H* → H₂(g); crystal: Si₀.₅Ge₀.₅; face: (001)-2×1; cover of the other sites: H; at neighbouring atoms of two dimers in one row (Si–H and Si–H))", "what_changes": "the strain", "here": "that of growth on Si"}], "method": {"slab": "The slab has 7 atomic layers, and was built, before its strain, at the weighted mean of the r²SCAN+rVV10 lattice constants of Si and Ge. Its atoms are in one fixed random arrangement, apart from the site's, and other arrangements would give other values. Its lowest two layers are held, as is the underside's ending of H. The top's reconstruction and cover were chosen, and weren't tested against others. For this record DFT relaxed all but the 64 held atoms of the slab's 160 (Ge₅₆Si₅₆H₄₈), in a periodic cell of 15.37 by 15.37 Å at 90° (2.36 nm²) that is 25 Å high.", "dft": "Plane-wave PAW DFT in our DFT code, with a cutoff of 510 eV (around which the plane waves fade out), the single k-point (0.25, 0.25), Gaussian smearing of 0.02 eV and a dipole correction. Each gas is one molecule in a box, at the same cutoff. Structures were converged on r²SCAN+rVV10's own forces, to 0.03 eV/Å unless a doubt says otherwise, by our optimiser, in which a learned potential only chooses the next point. Each energy is then a single point with a search for lower electronic states, magnetic ones included. The values in HSE06-D3(BJ), rev-vdW-DF2 and RPBE are such single points on r²SCAN+rVV10's structures, and not those methods' own minima or saddles. RPBE has no dispersion term, so can put a state that dispersion binds, as it does a large adsorbed molecule, far too high.", "search": "Paths were searched with the potential PET-MAD (PET-MAD-S 1.6, learned from r²SCAN without spin), with D3(BJ) added. From 1 choice of reacting atoms it relaxed 95 poses with the bonds half made, tried to climb from 1 of them to saddles, and drove the bonds from 10 other starts, and found 11 paths, repeats included. One of the lowest paths was then tried in DFT. Each saddle has a negative curvature in DFT, and was followed down on both sides. A lower path, or another reaction altogether, may exist.", "zero_point_terms": "They are harmonic, from the vibrations of 11 atoms at and around the reacting bonds, with all the others held. Each is for r²SCAN+rVV10's own states, and needn't suit a method whose value is between others."}, "known_errors": ["This sort of step missed our check against measurements. Against 6 measured barriers to the desorption of H₂ from Si, Ge and diamond, and of HCl and HBr from Ge, with zero-point terms added and the lowest of our mechanisms for each, r²SCAN+rVV10 was off by 0.33 eV on average (15% of their mean size), and too high in 4. On the same structures the error was 0.34 eV (15%) in HSE06-D3(BJ), 0.43 eV (19%) in rev-vdW-DF2, 0.49 eV (21%) in RPBE. Of 8 differences over 0.3 eV between those cases, r²SCAN+rVV10 had the right sign in 8, and was off by 0.63 eV (39%) on average. Most of the references rest on desorption peaks with an assumed prefactor, and are uncertain by about 15%. The largest misses, on diamond, are each for one mechanism. ", "In 94 random steps of this kind, a second search with two to four times the tries found a path more than 0.1 eV lower, or one with no barrier, in 6, where barriers averaged 1.0 eV. Six slower ones hadn't ended, and neither search can find a mechanism that wasn't among its routes.", "On our structures, mostly of non-metals, VASP's single points repeated 133 of r²SCAN+rVV10's barriers to 0.008 eV on average (1% of their mean size), and 159 reaction energies to 0.012 eV (1%). A finer k-mesh moved such values by under 0.01 eV on average (under 1%), and by 0.17 eV at most.", "Energies are electronic ones, extrapolated to no smearing, with no zero-point, thermal or entropy terms and no spin–orbit coupling. They hold for this slab and coverage, and the slab's size wasn't varied for this case."], "reacting_bonds": {"site_and_mechanism": "the two groups join and leave", "bonds_to_form": ["H159–H160"], "bonds_to_break": ["Si11–H159", "Si15–H160"]}, "outcome": "One saddle was found on the path.", "values": [{"quantity": "barrier", "definition": "The energy of the saddle less that of the surface before the step.", "eV": {"r²SCAN+rVV10": 2.37, "HSE06-D3(BJ)": 2.35, "rev-vdW-DF2": 2.13, "RPBE": 2.17}, "agreement": "The slab's 3 methods with dispersion span 0.24 eV, or 10% of r²SCAN+rVV10's value.", "zero_point_term_to_add_eV": {"r²SCAN+rVV10": -0.1}}, {"quantity": "reverse barrier", "definition": "The energy of the saddle less that of the path's end.", "eV": {"r²SCAN+rVV10": 0.04, "HSE06-D3(BJ)": 0.02, "rev-vdW-DF2": -0.09, "RPBE": 0.0}, "agreement": "The slab's 3 methods with dispersion disagree on the sign, and span 0.13 eV.", "zero_point_term_to_add_eV": {"r²SCAN+rVV10": 0.02}}, {"quantity": "largest rise", "definition": "Each method's own largest rise from one state to a later one, between the reactants and the products, among the states that it calculated. In r²SCAN+rVV10 it's from the surface before the step to the saddle.", "eV": {"r²SCAN+rVV10": 2.37, "HSE06-D3(BJ)": 2.39, "rev-vdW-DF2": 2.29, "RPBE": 2.17}, "agreement": "The slab's 3 methods with dispersion span 0.10 eV, or 4% of r²SCAN+rVV10's value.", "zero_point_term_to_add_eV": {"r²SCAN+rVV10": -0.1}}, {"quantity": "reaction energy", "definition": "The energy of the products apart less that of the surface before the step. It's negative where the step releases energy. The surface after is the lowest of 3 relaxed forms.", "eV": {"r²SCAN+rVV10": 2.37, "HSE06-D3(BJ)": 2.39, "rev-vdW-DF2": 2.29, "RPBE": 2.14}, "agreement": "The slab's 3 methods with dispersion agree on the sign, and span 0.10 eV, or 4% of r²SCAN+rVV10's value. RPBE, without dispersion, has the same sign as r²SCAN+rVV10.", "zero_point_term_to_add_eV": {"r²SCAN+rVV10": -0.16}}, {"quantity": "reaction energy before anything leaves", "definition": "The energy of the path's end less that of the surface before the step.", "eV": {"r²SCAN+rVV10": 2.33, "HSE06-D3(BJ)": 2.32, "rev-vdW-DF2": 2.22, "RPBE": 2.17}, "agreement": "The slab's 3 methods with dispersion agree on the sign, and span 0.11 eV, or 5% of r²SCAN+rVV10's value. RPBE, without dispersion, has the same sign as r²SCAN+rVV10.", "zero_point_term_to_add_eV": {"r²SCAN+rVV10": -0.12}}, {"quantity": "desorption energy of what leaves", "definition": "The energy of the products apart less that of the path's end. It includes the surface's relaxation afterwards, and no barrier to it was searched for.", "eV": {"r²SCAN+rVV10": 0.04, "HSE06-D3(BJ)": 0.07, "rev-vdW-DF2": 0.07, "RPBE": -0.03}, "agreement": "The slab's 3 methods with dispersion agree on the sign, and span 0.03 eV.", "zero_point_term_to_add_eV": {"r²SCAN+rVV10": -0.04}}], "rate_constants": {"about": "log₁₀ of rates in s⁻¹ over one saddle at one site, by harmonic transition-state theory. Each takes its method's energies, and r²SCAN+rVV10's quantum vibrations of the atoms that the zero-point terms cover, with those under 50 cm⁻¹ raised to that. The spread is that of the methods with dispersion. It isn't the whole error, since tunnelling, other paths, anharmonic motion and the other atoms' entropy are left out. None is given where a barrier is too low for the theory, or from a molecule that the method binds by under 3kT. They haven't been checked against measurements, and aren't rates of growth or etching.", "tables": [{"of": "From the surface before the step over the saddle.", "rates": [{"celsius": 400, "log10_per_second": {"r²SCAN+rVV10": -3.2, "HSE06-D3(BJ)": -3.0, "rev-vdW-DF2": -1.4, "RPBE": -1.7}, "spread_in_decades": 1.8}, {"celsius": 600, "log10_per_second": {"r²SCAN+rVV10": 0.9, "HSE06-D3(BJ)": 1.0, "rev-vdW-DF2": 2.3, "RPBE": 2.0}, "spread_in_decades": 1.4}, {"celsius": 800, "log10_per_second": {"r²SCAN+rVV10": 3.4, "HSE06-D3(BJ)": 3.5, "rev-vdW-DF2": 4.6, "RPBE": 4.4}, "spread_in_decades": 1.2}, {"celsius": 1000, "log10_per_second": {"r²SCAN+rVV10": 5.2, "HSE06-D3(BJ)": 5.3, "rev-vdW-DF2": 6.1, "RPBE": 6.0}, "spread_in_decades": 0.9}]}]}, "states": {"about": "All of these are r²SCAN+rVV10's, unless a key names another method. An atom's number is its place in the cell, and a bonded neighbour is any atom within about 1.3 times the sum of the covalent radii, which at a saddle can be a mere contact. Energies count from the surface before the step, with any arriving gas far away. An imaginary wavenumber is from DFT's curvature along a direction that the optimiser's model gave, so its size is a lower limit. Stiff vibrations are the harmonic ones above 1300 cm⁻¹, of the atoms around the reacting bonds alone. Bader's charges are left out where their basins were doubtful, and on a slab with covalent bonds between like atoms, where their signs can mislead. Löwdin's are on another scale, and are too positive by the electrons that their orbitals miss, as their mean shows. Atoms' moments are Hirshfeld's. A slab's gap and edges are those of the whole thin slab at its k-points, surface states and underside included, so they aren't the material's own. Those points omit Γ, so they can overstate even the slab's gap, and serve only to compare states. Where a molecule has no bound empty level, its LUMO is a state of its box. The dipole is the whole cell's, and is positive where its positive end is on top.", "in_order": [{"state": "the surface before the step", "is": "a minimum", "energy_eV": 0.0, "lengths_Å": {"H159–H160": 3.73, "Si11–H159": 1.49, "Si15–H160": 1.49}, "stiff_vibrations_per_cm": [2061, 2065, 2160, 2163], "bonded_neighbours_Å": {"Si11": "H159 1.49, Si27 2.34, Ge23 2.38, Ge12 2.43", "Si15": "H160 1.49, Si31 2.34, Si27 2.34, Ge16 2.43", "H159": "Si11 1.49", "H160": "Si15 1.49"}, "loewdin_charges_e": {"Si11": 0.2, "Si15": 0.17, "H159": -0.04, "H160": -0.04, "mean of all atoms": 0.03}, "gap_eV": {"r²SCAN+rVV10": 1.87, "HSE06-D3(BJ)": 2.3}, "band_edges_from_the_vacuum_eV": {"r²SCAN+rVV10": {"highest_filled": -5.05, "lowest_empty": -3.18}, "HSE06-D3(BJ)": {"highest_filled": -5.26, "lowest_empty": -2.96}}, "dipole_e_Å": 0.25}, {"state": "the path's start", "is": "a minimum", "energy_eV": 0.0, "lengths_Å": {"H159–H160": 3.73, "Si11–H159": 1.49, "Si15–H160": 1.49}}, {"state": "the saddle", "is": "a saddle", "energy_eV": 2.37, "lengths_Å": {"H159–H160": 0.78, "Si11–H159": 2.39, "Si15–H160": 2.35}, "angles_deg": {"Si11–H159–H160": 127, "Si15–H160–H159": 130}, "imaginary_wavenumber_per_cm": 248, "stiff_vibrations_per_cm": [2060, 2064, 3515], "bonded_neighbours_Å": {"Si11": "Si27 2.32, Ge23 2.38, Ge12 2.44", "Si15": "Si27 2.32, Si31 2.33, Ge16 2.43", "H159": "H160 0.78", "H160": "H159 0.78"}, "loewdin_charges_e": {"Si11": 0.07, "Si15": 0.04, "H159": 0.02, "H160": 0.02, "mean of all atoms": 0.03}, "moments_muB": {"cell": 0.0, "Si15": 0.4, "Si11": -0.39}, "gap_eV": {"r²SCAN+rVV10": 1.18, "HSE06-D3(BJ)": 1.52}, "dipole_e_Å": 0.21}, {"state": "the path's end", "is": "a minimum", "energy_eV": 2.33, "lengths_Å": {"H159–H160": 0.75, "Si11–H159": 3.0, "Si15–H160": 3.02}, "stiff_vibrations_per_cm": [2060, 2064, 4313], "bonded_neighbours_Å": {"Si11": "Si27 2.33, Ge23 2.37, Ge12 2.43", "Si15": "Si31 2.32, Si27 2.33, Ge16 2.43", "H159": "H160 0.75", "H160": "H159 0.75"}, "loewdin_charges_e": {"Si11": 0.07, "Si15": 0.04, "H159": 0.03, "H160": 0.03, "mean of all atoms": 0.03}, "moments_muB": {"cell": 0.0, "Si15": 0.55, "Si11": -0.54}, "gap_eV": {"r²SCAN+rVV10": 1.2, "HSE06-D3(BJ)": 1.51}, "dipole_e_Å": 0.22}, {"state": "the surface after the step", "is": "a minimum", "stiff_vibrations_per_cm": [2061, 2065], "bonded_neighbours_Å": {"Si11": "Si27 2.33, Ge23 2.37, Ge12 2.43", "Si15": "Si31 2.33, Si27 2.33, Ge16 2.43"}, "loewdin_charges_e": {"Si11": 0.07, "Si15": 0.05, "mean of all atoms": 0.03}, "moments_muB": {"cell": 0.0, "Si15": 0.59, "Si11": -0.59}, "gap_eV": {"r²SCAN+rVV10": 1.17, "HSE06-D3(BJ)": 1.49}, "band_edges_from_the_vacuum_eV": {"r²SCAN+rVV10": {"highest_filled": -5.03, "lowest_empty": -3.85}, "HSE06-D3(BJ)": {"highest_filled": -5.21, "lowest_empty": -3.72}}, "dipole_e_Å": 0.22}, {"state": "the leaving gas", "is": "a molecule of H₂", "lengths_Å": {"H159–H160": 0.74}, "stiff_vibrations_per_cm": [4427], "bonded_neighbours_Å": {"H159": "H160 0.74", "H160": "H159 0.74"}, "loewdin_charges_e": {"H159": 0.04, "H160": 0.04, "mean of all atoms": 0.04}, "homo_lumo_gap_eV": {"r²SCAN+rVV10": 10.91, "HSE06-D3(BJ)": 11.49}}]}, "structures": {"about": "Positions in Å of the reacting groups and the atoms that hold them, with the vacuum along +z. The slab is periodic in its plane, so two bonded atoms may be printed a cell apart. The minima and saddles are r²SCAN+rVV10's.", "the path's start": "Si11 8.41 7.76 15.33; Ge12 10.84 7.72 15.36; Si15 8.42 11.54 15.27; Ge16 10.85 11.55 15.29; Ge23 7.80 5.79 14.13; Si27 7.85 9.63 14.04; Si31 7.84 13.43 14.02; H159 7.85 7.82 16.71; H160 7.85 11.54 16.65", "the saddle": "Si11 8.41 7.77 15.30; Ge12 10.85 7.72 15.35; Si15 8.43 11.52 15.23; Ge16 10.86 11.55 15.28; Ge23 7.80 5.79 14.14; Si27 7.83 9.62 14.02; Si31 7.84 13.43 14.03; H159 8.09 9.31 17.10; H160 8.09 10.09 17.07", "the path's end": "Si11 8.42 7.74 15.30; Ge12 10.85 7.71 15.36; Si15 8.43 11.55 15.23; Ge16 10.86 11.56 15.29; Ge23 7.80 5.78 14.12; Si27 7.82 9.63 14.07; Si31 7.84 13.44 14.01; H159 8.15 9.32 17.83; H160 8.17 10.06 17.85"}, "run_times": ["relaxations with the learned potential PET-MAD and D3(BJ) (160 atoms): 21 s on 8 vCPUs (Intel Xeon).", "search for the step's paths with the learned potential PET-MAD and D3(BJ) (160 atoms): 545 s on 16 vCPUs (Intel Xeon).", "r²SCAN+rVV10 relaxation in our DFT code, with the learned potential PET-MAD choosing the steps, 4 runs (158 to 160 atoms): 71 to 228 s each on 16 vCPUs (AMD EPYC, Intel Xeon).", "r²SCAN+rVV10 single point in our DFT code, with a search for lower electronic states, 8 runs (158 to 160 atoms): 163 to 695 s each on 16 vCPUs (AMD EPYC, Intel Xeon).", "r²SCAN+rVV10 search for saddles and their ends in our DFT code, with the learned potential PET-MAD choosing the steps (160 atoms): 1,228 s on 16 vCPUs (AMD EPYC).", "r²SCAN+rVV10 relaxation of a molecule in our DFT code, with the learned potential PET-MAD choosing the steps (2 atoms): 17 s on 8 vCPUs (Intel Xeon).", "r²SCAN+rVV10 single point of a molecule in our DFT code, with a search for lower electronic states (2 atoms): 21 s on 8 vCPUs (AMD EPYC).", "rev-vdW-DF2 single point of a molecule in our DFT code, with a search for lower electronic states (2 atoms): 9 s on 8 vCPUs (AMD EPYC).", "RPBE single point of a molecule in our DFT code, with a search for lower electronic states (2 atoms): 5 s on 8 vCPUs (AMD EPYC).", "HSE06-D3(BJ) single point of a molecule in our DFT code, with a search for lower electronic states (2 atoms): 9 s on 8 vCPUs (AMD EPYC).", "rev-vdW-DF2 single point in our DFT code, with a search for lower electronic states (160 atoms): 90 s on 16 vCPUs (AMD EPYC).", "RPBE single point in our DFT code, with a search for lower electronic states (160 atoms): 94 s on 16 vCPUs (AMD EPYC).", "HSE06-D3(BJ) single point in our DFT code, with a search for lower electronic states (160 atoms): 26 s on one H200.", "rev-vdW-DF2 single points on 3 structures in our DFT code, with a search for lower electronic states (160 atoms): 562 s on 16 vCPUs (AMD EPYC).", "RPBE single points on 3 structures in our DFT code, with a search for lower electronic states (160 atoms): 537 s on 16 vCPUs (AMD EPYC).", "HSE06-D3(BJ) single points on 3 structures in our DFT code, with a search for lower electronic states (160 atoms): 87 s on one H200.", "r²SCAN+rVV10 force constants by finite differences in our DFT code, 4 runs (158 to 160 atoms): 974 to 4,140 s each on 16 vCPUs (AMD EPYC).", "r²SCAN+rVV10 force constants by finite differences in our DFT code (2 atoms): 35 s on 8 vCPUs (AMD EPYC)."]}